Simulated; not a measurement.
{"material": "amorphous Fe₆₇Zr₁₅Si₁₂Cu₆", "nominal_atomic_percent": {"Cu": 6.0, "Fe": 67.0, "Si": 12.0, "Zr": 15.0}, "how_its_cells_were_made": "The learned potential PET-OMat-S 1.0 cooled 4 melts of about 100 atoms (starting temperature 1700 to 2000 K) at 19 to 22 K/ps, with its pressure corrected to DFT's, to 45% of their starting temperature, and then to 300 K in a few ps. VASP, in r²SCAN at one k-point, with collinear spin from a ferromagnetic start, then relaxed each glass's atoms and volume at 0 K. So fast a quench leaves more disorder than a real glass has, and the composition may really crystallise or unmix.", "cell": "Number 2 of 4. One cell's values scatter about the glass's.", "atoms_in_the_cell": {"Cu": 6, "Fe": 67, "Si": 12, "Zr": 15}, "structure": {"method": "A learned potential's quench, relaxed in r²SCAN by VASP.", "cubic_cell_side_angstrom": 11.053, "positions_angstrom": {"Cu": [[6.96, 3.63, 8.03], [0.23, 1.09, 10.97], [1.49, 8.12, 9.81], [8.19, 5.34, 6.7], [9.3, 10.89, 9.88], [10.47, 2.45, 1.85]], "Fe": [[10.58, 1.39, 8.54], [1.37, 0.85, 4.84], [9.8, 7.1, 4.11], [4.68, 0.42, 10.85], [8.47, 9.13, 0.4], [7.57, 8.58, 6.96], [9.79, 9.09, 2.63], [3.75, 10.04, 1.66], [6.01, 9.65, 0.92], [10.64, 7.26, 1.08], [8.07, 5.09, 3.99], [5.44, 7.37, 4.13], [5.58, 9.6, 3.29], [9.64, 10.15, 7.31], [1.35, 3.25, 0.43], [1.22, 5.85, 10.65], [2.19, 10.32, 10.92], [2.93, 5.16, 6.54], [8.21, 4.38, 1.7], [4.3, 6.59, 10.27], [0.45, 10.2, 9.11], [7.21, 0.54, 0.2], [5.85, 2.96, 0.92], [5.53, 0.84, 2.25], [6.04, 1.26, 7.07], [0.83, 11.03, 6.91], [9.39, 5.3, 9.16], [8.56, 6.32, 0.08], [2.76, 9.55, 7.97], [3.54, 0.48, 3.74], [3.14, 0.77, 6.43], [9.56, 0.14, 1.24], [7.79, 2.6, 5.82], [3.29, 7.57, 6.14], [2.17, 9.67, 5.39], [2.61, 4.48, 9.22], [10.98, 9.48, 0.28], [0.32, 3.55, 9.37], [4.88, 8.21, 8.34], [9.01, 3.03, 3.8], [5.66, 7.12, 6.48], [1.13, 2.81, 6.93], [4.71, 5.53, 8.05], [6.45, 7.82, 10.76], [1.19, 4.74, 5.06], [2.9, 3.01, 5.13], [2.3, 7.87, 1.14], [10.0, 4.36, 5.54], [5.03, 1.84, 5.05], [0.97, 7.08, 5.29], [6.64, 3.01, 3.5], [4.75, 7.49, 1.7], [10.09, 1.58, 6.25], [4.47, 0.04, 8.47], [10.32, 4.71, 0.28], [3.22, 1.59, 1.37], [9.64, 7.51, 6.51], [3.29, 8.66, 3.57], [6.9, 0.68, 4.25], [5.78, 5.16, 2.82], [10.82, 9.31, 4.95], [5.43, 4.25, 9.89], [1.96, 2.99, 2.84], [8.23, 1.32, 8.15], [7.97, 1.79, 2.01], [4.14, 9.03, 10.42], [8.0, 9.27, 4.62]], "Si": [[3.8, 2.74, 10.49], [6.13, 1.86, 9.47], [7.59, 7.01, 5.18], [4.32, 3.09, 3.11], [2.8, 6.86, 8.41], [0.89, 7.94, 3.1], [9.44, 3.41, 7.73], [0.66, 8.6, 7.2], [0.22, 2.73, 4.36], [7.66, 10.37, 2.41], [6.25, 5.58, 0.56], [7.77, 11.02, 6.28]], "Zr": [[5.08, 9.85, 5.94], [6.98, 6.39, 8.83], [4.17, 2.93, 7.71], [7.59, 7.4, 2.35], [3.48, 4.84, 1.05], [9.69, 8.07, 9.23], [5.6, 4.57, 5.49], [0.42, 5.63, 7.63], [6.84, 10.05, 9.08], [0.03, 5.07, 2.72], [1.19, 10.77, 2.41], [9.62, 0.48, 3.98], [3.15, 5.93, 3.8], [2.12, 1.22, 9.1], [8.65, 2.81, 10.46]]}}, "density": {"method": "The volume that VASP's r²SCAN gave after the learned potential's quench.", "known_error": "Against 31 measured amorphous metals it was 3% high on average, and its root-mean-square error in a change was 9%.", "g_per_cm3": 7.17}}